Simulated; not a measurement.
{"material": "P-6m2 TaN(11-20) on P6₃/mmc NiSb(10-10)", "family": "joints between two conductors", "design": {"substrate": "NiSb", "film": "TaN P-6m2", "fit": 1}, "method": "One abrupt interface between two stoichiometric slabs in vacuum, at 0 K, with the film strained to the substrate. Indices are on the axes of each space group's standard setting. Each crystal was relaxed beforehand in r²SCAN+rVV10 in VASP. The learned potential PET-MAD ranked its faces and endings, and with D3 chose the arrangement, and but for magnetic metals and some other magnets set the film's thinning and inner displacements and each slab's far face, which DFT holds as they are. r²SCAN+rVV10 in our DFT code (PAW, 480 eV, dipole correction) relaxed up to 6 Å on each side of the interface, and the same atoms of each slab alone, for up to three pairs of endings. The values are those of the pair with the highest work of separation less the cost of its two cuts, which is the potential's less what the bare slabs gain in DFT.", "check_against_measurements": {"summary": "The works were compared with published values for 30 pairs. The 6 pairs of solid elements, whose values rest on estimated surface energies, were 0.27 J/m² off (root mean square), but the 24 of a metal on a carbide, nitride or boride, mostly measured as liquid drops and then raised by 28% (the median by which the solid metals' calculated surface energies exceed their liquids' measured surface tensions), were 1.3 J/m² too high on average, and their differences hardly beat predicting none (1.15 against 1.26 J/m²). The work functions of 41 faces, nearly all of elements, were 0.31 eV off, and 0.11 eV too low on average. Works between other compounds, and the distance, are unchecked. About a fifth of the library was added after this comparison: most of its magnets, ordered alloys and semimetals, every crystal of over 24 atoms, and those with Pr, Nd or a noble gas.", "properties": {"work of separation": {"bar": "missed, with an error in a change of 1.18 J/m², against a bar of 0.45 and 1.44 for predicting no change", "least_change_taken_as_resolved": "1.45 J/m²"}, "contact potential": {"bar": "missed, with an error in a change of 0.41 eV, against a bar of 0.30 and 0.82 for predicting no change", "least_change_taken_as_resolved": "0.45 eV"}}}, "warnings": ["Nothing tests how far the two crystals would react in time, or whether this interface could be grown. Other faces, endings or oxygen contents can give very different values."], "substrate": {"formula": "NiSb", "space_group": "P6_3/mmc", "lattice_lengths_A": [3.915, 3.915, 5.102], "face": "(10-10)", "cells_in_the_ending": 1, "outer_planes_before_relaxing": "Sb, Ni₂ at 1.1 Å, Sb at 2.3 Å", "on_the_relaxed_bare_face": "each element's outermost atom lies at a depth of 0.0 Å for Sb and 1.1 Å for Ni", "bare_work_function_eV": 4.76}, "film": {"formula": "TaN", "space_group": "P-6m2", "lattice_lengths_A": [2.931, 2.931, 2.881], "face": "(11-20)", "cells_in_the_ending": 1, "outer_planes_before_relaxing": "TaN, TaN at 1.5 Å, TaN at 2.9 Å", "on_the_relaxed_bare_face": "each element's outermost atom lies at a depth of 0.0 Å for Ta and 0.1 Å for N", "note": "The lattice lengths are the unstrained crystal's, and the bare levels the strained film's.", "bare_work_function_eV": 4.59}, "fit": "4 cells of TaN(11-20) on 3 of NiSb(10-10), with [1-100] along [0001], in 59.9 Å² and 112 atoms; the film is strained by +1.9% and +0.5% in the plane and −0.2% along its normal", "values": {"work_of_separation_J_per_m2": 2.69, "shortest_distance_across_A": 2.07, "contact_potential_eV": -0.16}, "standard_errors": {}, "definitions": {"work_of_separation_J_per_m2": "The energy to part the interface into two relaxed slabs, with the film still strained.", "shortest_distance_across_A": "The shortest distance between an atom of the substrate and one of the film.", "contact_potential_eV": "The film's work function less the substrate's, on the bare faces that join."}, "search": ["the learned potential PET-MAD, with D3's dispersion, relaxed 32 placings, and has a work of separation of 2.86 J/m² for this one", "NiSb ends, before relaxing and in one cell of its face, in Sb, Ni₂ at 1.1 Å, Sb at 2.3 Å", "TaN ends, before relaxing and in one cell of its face, in TaN, TaN at 1.5 Å, TaN at 2.9 Å"], "other_endings": [], "bonding": "shortest distance across 2.07 Å (N–Ni, the film's atom first); contacts within 1.17 times their covalent radii and 0.7 Å of both atoms' shortest: N–Ni 1.7 per nm² at 2.07 Å, N–Sb 5.0 per nm² at 2.26–2.35 Å, Ta–Ni 10.0 per nm² at 2.66–3.28 Å, Ta–Sb 6.7 per nm² at 2.76–2.91 Å", "structure": {"cell_A": [[0.0, 5.102, 0.0], [-11.744, 0.0, 0.0], [0.0, 0.0, 38.4]], "symbols": "Sb Ni Ni Sb Sb Ni Ni Sb Sb Ni Ni Sb Sb Ni Ni Sb Sb Ni Ni Sb Sb Ni Ni Sb Sb Ni Ni Sb Sb Ni Ni Sb Sb Ni Ni Sb Sb Ni Ni Sb Sb Ni Ni Sb Sb Ni Ni Sb Ta N Ta N Ta N Ta N Ta N Ta N Ta N Ta N Ta N Ta N Ta N Ta N Ta N Ta N Ta N Ta N Ta N Ta N Ta N Ta N Ta N Ta N Ta N Ta N Ta N Ta N Ta N Ta N Ta N Ta N Ta N Ta N", "substrate_atoms": 48, "positions_from_the_learned_potential_A": [[-7.83, 1.27, 7.3], [-5.87, 0.03, 8.46], [-5.87, 2.52, 8.46], [-3.92, 3.83, 9.38], [-5.87, 1.28, 10.66], [-3.92, 5.09, 11.73], [-3.91, 2.56, 11.73], [-5.87, 3.83, 12.85], [-7.83, 1.28, 13.98], [-5.87, 0.0, 15.08], [-5.87, 2.56, 15.08], [-3.9, 3.8, 16.18], [-5.87, 1.33, 17.33], [-7.79, 0.03, 18.31], [-7.88, 2.5, 18.56], [-5.87, 3.82, 19.44], [-3.91, 1.27, 7.3], [-1.96, 0.03, 8.46], [-1.96, 2.52, 8.46], [-0.0, 3.83, 9.38], [-1.96, 1.28, 10.66], [-0.0, 5.09, 11.73], [-11.74, 2.56, 11.73], [-1.96, 3.83, 12.85], [-3.91, 1.28, 13.98], [-1.92, 0.0, 15.14], [-1.95, 2.55, 15.08], [-0.0, 3.82, 16.27], [-1.89, 1.3, 17.4], [-3.95, 0.03, 18.3], [-3.87, 2.5, 18.55], [-2.05, 3.92, 19.44], [-11.74, 1.27, 7.3], [-9.79, 0.03, 8.46], [-9.79, 2.52, 8.46], [-7.83, 3.83, 9.38], [-9.79, 1.28, 10.66], [-7.83, 5.09, 11.73], [-7.83, 2.56, 11.73], [-9.79, 3.83, 12.85], [-11.74, 1.28, 13.98], [-9.82, 0.0, 15.14], [-9.8, 2.55, 15.08], [-7.84, 3.8, 16.18], [-9.85, 1.31, 17.4], [-11.74, 0.26, 19.05], [-11.74, 2.67, 18.58], [-9.7, 3.92, 19.44], [-7.32, 4.23, 31.1], [-8.79, 2.77, 31.07], [-7.32, 1.83, 29.8], [-8.8, 0.13, 29.78], [-7.33, 4.38, 28.29], [-8.8, 2.67, 28.27], [-7.33, 1.83, 26.84], [-8.8, 0.14, 26.84], [-7.33, 4.38, 25.37], [-8.8, 2.68, 25.37], [-7.33, 1.82, 23.93], [-8.8, 0.12, 23.95], [-7.33, 4.38, 22.46], [-8.78, 2.65, 22.44], [-7.32, 1.75, 21.02], [-8.79, 0.19, 21.17], [-10.26, 4.23, 31.1], [-11.73, 2.77, 31.07], [-10.26, 1.83, 29.8], [-11.73, 0.13, 29.78], [-10.26, 4.38, 28.29], [-11.73, 2.67, 28.27], [-10.26, 1.83, 26.84], [-11.73, 0.14, 26.84], [-10.27, 4.38, 25.36], [-11.73, 2.68, 25.37], [-10.26, 1.83, 23.91], [-11.73, 0.12, 23.92], [-10.26, 4.37, 22.43], [-11.73, 2.66, 22.41], [-10.27, 1.73, 21.01], [-11.73, 0.21, 21.13], [-1.45, 4.23, 31.1], [-2.92, 2.77, 31.07], [-1.45, 1.83, 29.8], [-2.92, 0.13, 29.78], [-1.45, 4.38, 28.29], [-2.93, 2.67, 28.27], [-1.46, 1.83, 26.84], [-2.93, 0.14, 26.84], [-1.45, 4.38, 25.36], [-2.92, 2.68, 25.38], [-1.45, 1.83, 23.91], [-2.92, 0.12, 23.95], [-1.46, 4.37, 22.43], [-2.94, 2.65, 22.45], [-1.44, 1.73, 21.02], [-2.93, 0.2, 21.17], [-4.39, 4.23, 31.1], [-5.86, 2.77, 31.07], [-4.39, 1.83, 29.8], [-5.86, 0.13, 29.78], [-4.39, 4.38, 28.29], [-5.86, 2.67, 28.27], [-4.39, 1.83, 26.84], [-5.86, 0.14, 26.84], [-4.39, 4.38, 25.37], [-5.86, 2.68, 25.38], [-4.39, 1.83, 23.93], [-5.86, 0.13, 23.95], [-4.39, 4.38, 22.46], [-5.86, 2.66, 22.48], [-4.39, 1.75, 21.01], [-5.86, 0.21, 21.17]], "relaxed_positions_A": [[-7.83, 1.27, 7.3], [-5.87, 0.03, 8.46], [-5.87, 2.52, 8.46], [-3.92, 3.83, 9.38], [-5.87, 1.28, 10.66], [-3.92, 5.09, 11.73], [-3.91, 2.56, 11.73], [-5.87, 3.83, 12.85], [-7.83, 1.28, 13.98], [-5.87, 0.01, 15.14], [-5.87, 2.56, 15.08], [-3.9, 3.79, 16.19], [-5.87, 1.38, 17.35], [-7.75, 0.02, 18.32], [-7.9, 2.52, 18.56], [-5.87, 3.8, 19.56], [-3.91, 1.27, 7.3], [-1.96, 0.03, 8.46], [-1.96, 2.52, 8.46], [-0.0, 3.83, 9.38], [-1.96, 1.28, 10.66], [-0.0, 5.09, 11.73], [-11.74, 2.56, 11.73], [-1.96, 3.83, 12.85], [-3.91, 1.28, 13.98], [-1.92, -0.01, 15.18], [-1.96, 2.54, 15.08], [0.0, 3.8, 16.29], [-1.88, 1.3, 17.41], [-3.98, 0.02, 18.32], [-3.83, 2.52, 18.56], [-2.05, 3.95, 19.49], [-11.74, 1.27, 7.3], [-9.79, 0.03, 8.46], [-9.79, 2.52, 8.46], [-7.83, 3.83, 9.38], [-9.79, 1.28, 10.66], [-7.83, 5.09, 11.73], [-7.83, 2.56, 11.73], [-9.79, 3.83, 12.85], [-11.74, 1.28, 13.98], [-9.83, -0.01, 15.18], [-9.79, 2.54, 15.08], [-7.84, 3.79, 16.2], [-9.85, 1.3, 17.41], [-11.74, 0.31, 19.1], [-11.74, 2.71, 18.62], [-9.69, 3.95, 19.49], [-7.33, 4.23, 31.13], [-8.79, 2.77, 31.1], [-7.32, 1.82, 29.83], [-8.8, 0.12, 29.81], [-7.33, 4.37, 28.31], [-8.8, 2.67, 28.3], [-7.33, 1.82, 26.87], [-8.8, 0.13, 26.86], [-7.33, 4.38, 25.4], [-8.8, 2.68, 25.41], [-7.33, 1.83, 23.96], [-8.8, 0.12, 23.95], [-7.33, 4.38, 22.48], [-8.78, 2.68, 22.48], [-7.32, 1.78, 21.05], [-8.81, 0.22, 21.19], [-10.26, 4.23, 31.13], [-11.73, 2.77, 31.1], [-10.26, 1.82, 29.83], [-11.73, 0.12, 29.81], [-10.26, 4.37, 28.31], [-11.74, 2.67, 28.3], [-10.27, 1.82, 26.87], [-11.74, 0.13, 26.86], [-10.27, 4.38, 25.4], [-11.73, 2.68, 25.4], [-10.26, 1.83, 23.94], [-11.73, 0.12, 23.94], [-10.27, 4.37, 22.47], [-11.73, 2.68, 22.45], [-10.28, 1.75, 21.05], [-11.73, 0.23, 21.17], [-1.45, 4.23, 31.13], [-2.92, 2.77, 31.1], [-1.45, 1.82, 29.83], [-2.92, 0.12, 29.81], [-1.46, 4.37, 28.31], [-2.93, 2.67, 28.3], [-1.46, 1.82, 26.87], [-2.93, 0.13, 26.86], [-1.46, 4.38, 25.4], [-2.92, 2.68, 25.41], [-1.46, 1.83, 23.94], [-2.92, 0.12, 23.95], [-1.46, 4.37, 22.47], [-2.94, 2.68, 22.48], [-1.44, 1.75, 21.05], [-2.91, 0.22, 21.19], [-4.39, 4.23, 31.13], [-5.86, 2.77, 31.1], [-4.39, 1.82, 29.83], [-5.86, 0.12, 29.81], [-4.39, 4.37, 28.31], [-5.86, 2.67, 28.3], [-4.39, 1.82, 26.87], [-5.86, 0.13, 26.86], [-4.39, 4.38, 25.4], [-5.86, 2.68, 25.41], [-4.39, 1.83, 23.96], [-5.86, 0.12, 23.96], [-4.39, 4.38, 22.48], [-5.86, 2.68, 22.52], [-4.41, 1.78, 21.05], [-5.86, 0.26, 21.19]], "largest_force_eV_per_A": 0.037}, "run_times": ["structure search with the learned potential PET-MAD and D3 (112 atoms): 156 s on 16 vCPUs (AMD EPYC).", "r²SCAN+rVV10 relaxation of a slab in our DFT code, 3 runs (48 to 112 atoms): 62 to 410 s each on 16 vCPUs (Intel Xeon).", "r²SCAN+rVV10 single point of a slab in our DFT code, 3 runs (48 to 112 atoms): 72 to 490 s each on 16 vCPUs (Intel Xeon)."]}